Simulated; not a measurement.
{"formula": "NpIrAl4Si2", "space_group": "P4/mmm", "property": "Mössbauer parameters", "of": {"nucleus": "237Np"}, "method": {"name": "r²SCAN", "program": "dft", "known_error": "In our tests its isomer shifts missed 6 measured ones by 6 mm/s on average, of a range of 92."}, "notes": ["The parameters are for atoms at rest. They are calculated with harder PAW data than usual. Velocities are for the γ ray of 59.54 keV. The coupling is eQVzz, for the ground level's tabulated quadrupole moment Q of +3886 mb (Stone, IAEA, INDC(NDS)-0833, 2021).", "The isomer shift is against NpAl₂, from the density at the nucleus by a straight line that is fitted to the measured shifts of 6 sites. So few sites, of which only one is in a metal, make the known error itself unsure. The one of Np(VI) was missed by 16 mm/s when it was left out of the fit. We haven't compared this nucleus's calculated couplings with measured ones.", "Spin–orbit coupling is left out, which can move the gradients at and beside Np and Ir. In our tests it moved some heavy elements' by next to nothing, and Bi's in Bi₂Se₃ by over half.", "The gradients are those of the magnetic state, whose order, uneven filling of the orbitals or slight distortion can give a site a gradient or an asymmetry that the structure's symmetry forbids.", "The remaining notes are on the crystal's structure and ground state.", "A partly filled 5f shell has several states in r²SCAN, and a calculation can end in one that is up to 0.1 eV per atom above the lowest, with another gap and another ranking of the magnetic orders. In our tests, r²SCAN's volumes for metals with moments on uranium, plutonium or americium ran from 6% too small to 15% too large.", "The ground state's moments on neptunium are the spins alone, without the orbital moments that spin–orbit coupling brings. The real moments on neptunium, and their order, may be quite different, and in many such metals they vanish.", "DFT can miss strong correlation in the 5f bands of neptunium, so the real states at the Fermi level may be quite different.", "r²SCAN can give a metal moments that are too large, or that the real one lacks, and can choose the wrong order."], "caution": "The crystal's structure or ground state is in some doubt; see the notes after the results.", "values": {"sites": {"Np": {"isomer_shift_mm_per_s": 27, "quadrupole_coupling_mm_per_s": null}}}, "structure": {"cell": {"a": 4.194, "c": 8.001}, "sites": [["Np", "1a", 0, 0, 0], ["Ir", "1b", 0, 0, 0.5], ["Al", "4i", 0, 0.5, 0.3309], ["Si", "2h", 0.5, 0.5, 0.1415]], "relaxed_in": "r²SCAN", "starting_structure": "a calculated one, made by putting other elements into a structure from the Materials Project or the Crystallography Open Database and relaxing it with the learned potential PET-OMat"}, "ground_state": {"method": "r²SCAN", "program": "dft", "energy_above_hull_meV_per_atom": 0, "magnetic_order": "antiferromagnetic", "kind_of_order_is_decided_in_this_method": false}, "notes_on_the_results": {"notes": ["At Np the calculation gives a quadrupole coupling eQVzz of +26.04 mm/s, from Vzz = +13.3 along c and η = 0.26, with Vzz in 10²¹ V/m².", "No quadrupole coupling is given as a value, since the f shell may be partly filled, and this calculation can't be relied on for which of its orbitals are filled.", "No hyperfine field is given, since at Np it usually comes mostly from the 5f electrons' orbital moment, which needs spin–orbit coupling.", "The remaining notes are on the crystal's structure and ground state.", "The magnetic order is undecided, since the lowest states are too close to rank with confidence.", "In its magnetic order, a distortion strains the crystal by up to 0.6%, which is averaged out in the structure that is given."]}, "run_times": {"this_property": ["r²SCAN single point with electric field gradients, 2 runs (16 atoms, spin-polarised, 800 eV cutoff): 83 s (300 k-points) and 3.6 min (660 k-points) on 16 vCPUs (Intel Xeon)."]}}